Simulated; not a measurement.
{"material": "amorphous SiO₂/largely crystalline HfO₂ with an oxide layer of 50% In and 50% Zr", "family": "dipole layers between amorphous silica and largely crystalline hafnia", "design": {"dopant": "Zr", "codopant": "In", "share": 50}, "added_cations_1e14_per_cm2": {"In": 3.63, "Zr": 3.63}, "method": "Learned potentials made this structure. NEP89 quenched the two films, and PET-MAD relaxed them, and then, with every mass set to 25 u, melted the middle of the stack at 5000 K, held it at 3200 K for 4.5 ps, cooled it to 1400 K in 9 ps and then to 100 K, and relaxed it. r²SCAN at 500 eV (PAW, Γ point, dipole correction) then relaxed it for up to 12 steps, towards 0.12 eV/Å. Atoms tagged 0 stayed where the potentials put them, and those tagged 2 moved as one body. The undoped stacks' and crystalline oxides' values were calculated beforehand in the DFT code, with the same PAW files. A threshold shift is the vacuum step of a blank, which is the same stack with a layer of HfO₂, less this stack's.", "check_against_measurements": "This method missed its check: for six elements, differences between mean shifts were 0.32 V off, where 0.25 was allowed and predicting no change gives 0.44. That supports a large change's direction, and not its size. The other quantities are unchecked. No measured shift was compared for In. No measured shift was compared for Zr.", "limits": "There is no silicon channel, gate metal or fixed charge, and the layer was put at the interface by hand. The potentials have no explicit long-range electrostatics. PET-MAD's energies favour large dipoles more than r²SCAN's do, so it probably exaggerates differences between layers. The slab's free faces can set its gap. The melt's height is fixed by an assumed volume for each oxide, which the added thickness mostly repeats.", "note": "This is one small glass. Its step scatters from glass to glass by 0.6 to 1.2 V, depending on the layer, so only the mean of many is a prediction. A state's shares are as the DFT code divides it among the atoms, and another division would give other shares.", "zero_of_the_shifts": "The blank only adds HfO₂ to HfO₂, which should shift nothing, yet its vacuum step lies 0.26 ± 0.05 V from that of the stack with no layer, for an unknown cause. So the zero of these shifts is unsure by about that much, and those from the blank were mostly more negative than the measured ones. This layer's mean shift is negative from the blank and positive from the stack with no layer, so the calculation doesn't show which way it moves a threshold.", "threshold_shift_of_all_cells_V": {"mean": -0.121, "standard_error": 0.066, "cells": 128, "mean_from_the_stack_with_no_layer": 0.144}, "r2SCAN": {"vacuum_step_hafnia_less_silica_eV": -1.86, "slab_gap_eV": 3.073, "highest_filled_state_shares": {"Si": 0.0, "O": 0.95, "Hf": 0.0, "Zr": 0.0, "In": 0.04}, "lowest_empty_state_shares": {"Si": 0.02, "O": 0.54, "Hf": 0.1, "Zr": 0.07, "In": 0.28}, "threshold_shift_V": 0.316, "largest_force_left_eV_per_angstrom": 0.058, "dopants": {"In": {"effective_coordination_number": 4.73, "oxygen_bond_angstrom": 2.129, "share_of_its_oxygens_on_Si": 0.33, "share_of_its_oxygens_on_Hf": 0.61}, "Zr": {"effective_coordination_number": 5.28, "oxygen_bond_angstrom": 2.076, "share_of_its_oxygens_on_Si": 0.24, "share_of_its_oxygens_on_Hf": 0.71}}, "Si_O_Si_bridges": 43, "oxygens_on_one_Si": 10, "O_O_bonds": 0}, "structure_from_the_learned_potentials": {"cell_angstrom": [10.5, 10.5, 29.0], "elements": "Si O Si Si Si O O O O Si O O Si O O O O O Si O O Si O O Si Si O Si O Si O O O O Si O O Si O Si O O O Si Si O Si Si Si O Si O O O Si O O O O O O O O Si O O O O O Si O O Hf O Hf O O O O O O Hf O O O Hf Hf O Hf O O Hf Hf Hf O O Hf O Hf O O Hf Hf Hf O Hf O O O Hf O O Hf Hf Hf O O O O O O Hf O O Hf O O O O O O O O O O Hf O O Hf Hf O O O O O Zr O In O O In Zr In O O O O O O In O O Zr O O Zr", "tags": "0000100111000100000111001101100111011011100001101100001110011011110010002212121222122121222221112111211221222211221221211221112222211111121111111111111111111111111111", "positions_angstrom": [[8.664, 9.329, 6.253], [10.185, 8.838, 6.192], [7.684, 6.596, 6.106], [7.259, 2.282, 8.532], [8.692, 9.089, 11.12], [2.057, 10.131, 6.174], [5.978, 1.662, 7.738], [2.436, 5.868, 11.74], [3.278, 8.395, 11.974], [2.737, 2.369, 9.11], [9.453, 3.037, 5.259], [3.985, 9.291, 7.649], [4.941, 5.082, 6.279], [1.852, 10.008, 10.391], [10.035, 4.465, 7.508], [1.264, 8.725, 8.238], [8.048, 9.364, 7.773], [1.68, 3.224, 8.306], [7.469, 8.053, 8.573], [0.734, 0.148, 18.085], [3.511, 7.405, 9.601], [2.026, 0.693, 11.447], [6.226, 5.941, 5.763], [8.746, 0.332, 5.643], [5.26, 4.396, 9.271], [2.613, 7.274, 10.978], [8.416, 2.32, 7.417], [7.594, 1.411, 11.43], [4.088, 3.216, 9.46], [5.539, 1.998, 6.193], [4.389, 0.881, 5.922], [8.64, 8.444, 15.178], [9.863, 9.562, 10.091], [7.706, 1.463, 9.815], [3.386, 0.126, 6.964], [1.887, 1.975, 10.465], [0.871, 4.708, 10.073], [2.026, 5.938, 6.127], [7.873, 10.339, 11.71], [4.392, 9.579, 11.726], [6.738, 3.737, 9.015], [6.88, 1.986, 5.27], [7.811, 8.13, 5.505], [4.512, 8.522, 8.951], [0.859, 4.606, 8.422], [8.87, 2.258, 12.031], [9.259, 3.576, 12.904], [1.22, 8.806, 6.616], [1.571, 4.486, 11.588], [5.349, 5.218, 10.642], [9.922, 4.499, 5.88], [8.8, 5.603, 5.484], [1.813, 5.718, 7.728], [5.887, 7.891, 8.432], [8.735, 7.594, 13.742], [2.754, 3.475, 12.234], [5.405, 9.605, 12.925], [4.932, 5.23, 7.883], [3.539, 5.602, 5.661], [1.073, 7.6, 10.56], [9.272, 3.157, 14.528], [0.9, 5.006, 5.363], [4.914, 9.507, 10.194], [0.816, 8.966, 9.757], [7.823, 8.088, 10.157], [9.315, 8.353, 12.419], [4.967, 3.49, 5.969], [1.839, 7.519, 5.874], [7.244, 7.123, 13.351], [8.409, 1.913, 5.846], [7.998, 6.759, 7.721], [3.024, 1.074, 8.207], [6.252, 5.379, 22.215], [7.364, 3.629, 21.924], [1.959, 9.03, 17.756], [10.085, 0.127, 21.727], [3.651, 5.031, 18.993], [7.694, 1.88, 23.738], [1.18, 1.758, 15.899], [4.886, 1.876, 23.69], [10.084, 3.622, 21.723], [3.588, 0.126, 23.313], [8.504, 0.111, 17.847], [2.116, 0.126, 21.921], [7.366, 0.131, 21.925], [1.855, 0.283, 14.896], [1.0, 1.876, 22.204], [0.774, 5.444, 16.422], [1.002, 8.876, 22.206], [2.444, 8.877, 23.736], [2.443, 1.879, 23.73], [8.84, 3.626, 23.311], [1.002, 5.375, 22.205], [9.998, 3.51, 19.539], [8.763, 1.876, 19.746], [3.166, 7.433, 18.388], [6.253, 8.88, 22.213], [6.007, 5.416, 20.068], [4.828, 7.063, 19.513], [6.137, 1.861, 20.046], [4.836, 0.129, 21.73], [9.803, 7.294, 19.605], [10.2, 7.297, 16.05], [8.839, 0.129, 23.313], [7.696, 5.378, 23.741], [4.882, 3.581, 19.616], [10.138, 1.877, 23.683], [4.886, 5.378, 23.689], [2.114, 7.126, 21.923], [6.25, 1.88, 22.214], [3.847, 2.03, 17.309], [3.546, 2.061, 19.882], [3.588, 7.126, 23.315], [3.586, 3.626, 23.314], [9.817, 0.019, 19.566], [10.083, 7.125, 21.723], [4.886, 8.876, 23.686], [0.956, 8.918, 15.817], [2.443, 5.376, 23.735], [4.652, 6.446, 13.784], [5.904, 0.323, 17.997], [8.842, 7.127, 23.314], [7.696, 8.883, 23.74], [0.769, 1.859, 20.076], [4.798, 0.259, 19.683], [3.084, 10.224, 18.928], [4.835, 7.127, 21.73], [10.138, 5.375, 23.68], [4.835, 3.627, 21.731], [2.115, 3.628, 21.918], [10.138, 8.872, 23.682], [7.864, 4.434, 13.004], [6.176, 7.118, 18.045], [6.655, 1.958, 16.03], [0.699, 8.868, 20.066], [4.901, 0.748, 16.183], [0.833, 5.453, 19.99], [7.364, 7.13, 21.93], [7.423, 1.825, 18.18], [7.361, 5.463, 18.089], [3.155, 10.008, 16.295], [8.634, 8.843, 19.726], [5.543, 8.877, 20.062], [8.989, 3.277, 17.628], [9.829, 6.497, 14.25], [2.167, 1.676, 18.395], [6.338, 3.667, 18.208], [0.056, 3.483, 16.172], [3.757, 1.263, 14.454], [0.207, 4.179, 12.481], [5.987, 5.53, 12.553], [7.185, 3.624, 14.966], [7.416, 8.898, 17.25], [3.657, 0.602, 11.775], [1.157, 3.55, 18.178], [8.841, 5.332, 19.483], [5.445, 3.718, 13.924], [1.356, 0.565, 12.912], [0.68, 7.377, 18.008], [5.586, 8.105, 14.314], [7.372, 5.141, 16.11], [8.741, 7.168, 17.564], [1.853, 5.618, 18.282], [6.163, 1.917, 11.996], [5.909, 9.385, 15.873], [4.358, 2.423, 12.856]]}, "structure_after_r2SCAN": {"cell_angstrom": [10.5, 10.5, 29.0], "elements": "Si O Si Si Si O O O O Si O O Si O O O O O Si O O Si O O Si Si O Si O Si O O O O Si O O Si O Si O O O Si Si O Si Si Si O Si O O O Si O O O O O O O O Si O O O O O Si O O Hf O Hf O O O O O O Hf O O O Hf Hf O Hf O O Hf Hf Hf O O Hf O Hf O O Hf Hf Hf O Hf O O O Hf O O Hf Hf Hf O O O O O O Hf O O Hf O O O O O O O O O O Hf O O Hf Hf O O O O O Zr O In O O In Zr In O O O O O O In O O Zr O O Zr", "tags": "0000100111000100000111001101100111011011100001101100001110011011110010002212121222122121222221112111211221222211221221211221112222211111121111111111111111111111111111", "positions_angstrom": [[8.664, 9.329, 6.253], [10.185, 8.838, 6.192], [7.684, 6.596, 6.106], [7.259, 2.282, 8.532], [8.735, 9.164, 11.037], [2.057, 10.131, 6.174], [5.978, 1.662, 7.738], [2.435, 5.998, 11.77], [3.27, 8.534, 11.964], [2.754, 2.382, 9.086], [9.453, 3.037, 5.259], [3.985, 9.291, 7.649], [4.941, 5.082, 6.279], [1.854, 10.088, 10.34], [10.035, 4.465, 7.508], [1.264, 8.725, 8.238], [8.048, 9.364, 7.773], [1.68, 3.224, 8.306], [7.469, 8.053, 8.573], [0.993, 0.471, 17.705], [3.508, 7.434, 9.625], [2.064, 0.775, 11.38], [6.226, 5.941, 5.763], [8.746, 0.332, 5.643], [5.268, 4.394, 9.252], [2.604, 7.39, 10.998], [8.416, 2.32, 7.417], [7.693, 1.451, 11.374], [4.118, 3.2, 9.45], [5.539, 1.998, 6.193], [4.389, 0.881, 5.922], [8.861, 8.645, 14.957], [9.855, 9.659, 9.971], [7.766, 1.43, 9.762], [3.386, 0.126, 6.964], [1.879, 2.053, 10.431], [0.904, 4.79, 10.048], [2.026, 5.938, 6.127], [7.942, 10.39, 11.712], [4.411, 9.685, 11.679], [6.75, 3.733, 9.033], [6.88, 1.986, 5.27], [7.811, 8.13, 5.505], [4.512, 8.522, 8.951], [0.859, 4.606, 8.422], [8.973, 2.325, 11.914], [9.336, 3.667, 12.751], [1.22, 8.806, 6.616], [1.63, 4.603, 11.538], [5.317, 5.211, 10.624], [9.922, 4.499, 5.88], [8.8, 5.603, 5.484], [1.813, 5.718, 7.728], [5.887, 7.891, 8.432], [8.85, 7.709, 13.582], [2.821, 3.603, 12.116], [5.42, 9.75, 12.878], [4.932, 5.23, 7.883], [3.539, 5.602, 5.661], [1.066, 7.705, 10.582], [9.356, 3.302, 14.374], [0.9, 5.006, 5.363], [4.944, 9.53, 10.163], [0.814, 9.041, 9.73], [7.835, 8.126, 10.149], [9.461, 8.427, 12.266], [4.967, 3.49, 5.969], [1.839, 7.519, 5.874], [7.341, 7.292, 13.205], [8.409, 1.913, 5.846], [7.998, 6.759, 7.721], [3.024, 1.074, 8.207], [6.555, 5.694, 21.821], [7.667, 3.944, 21.53], [2.201, 9.306, 17.558], [10.388, 0.442, 21.333], [3.986, 5.341, 18.556], [7.997, 2.195, 23.344], [1.497, 2.109, 15.703], [5.188, 2.191, 23.296], [10.387, 3.937, 21.329], [3.891, 0.441, 22.92], [8.812, 0.433, 17.472], [2.419, 0.44, 21.528], [7.668, 0.446, 21.531], [2.046, 0.524, 14.756], [1.303, 2.191, 21.81], [1.098, 5.724, 16.053], [1.305, 9.191, 21.812], [2.747, 9.192, 23.342], [2.746, 2.194, 23.336], [9.143, 3.941, 22.918], [1.305, 5.69, 21.811], [10.293, 3.832, 19.17], [9.058, 2.189, 19.373], [3.456, 7.741, 18.081], [6.556, 9.195, 21.819], [6.31, 5.707, 19.673], [5.14, 7.374, 19.136], [6.423, 2.172, 19.662], [5.139, 0.444, 21.336], [10.093, 7.557, 19.234], [10.493, 7.54, 15.753], [9.142, 0.444, 22.919], [7.999, 5.692, 23.347], [5.147, 3.863, 19.209], [10.441, 2.192, 23.289], [5.189, 5.693, 23.295], [2.417, 7.441, 21.529], [6.553, 2.194, 21.82], [4.232, 2.28, 17.074], [3.805, 2.39, 19.559], [3.891, 7.44, 22.921], [3.889, 3.941, 22.92], [10.101, 0.348, 19.178], [10.386, 7.44, 21.329], [5.189, 9.191, 23.292], [1.21, 9.189, 15.558], [2.746, 5.691, 23.341], [4.744, 6.603, 13.708], [6.22, 0.554, 17.686], [9.145, 7.442, 22.92], [7.999, 9.198, 23.346], [1.058, 2.158, 19.694], [5.052, 0.578, 19.31], [3.293, 10.542, 18.698], [5.138, 7.442, 21.336], [10.441, 5.69, 23.286], [5.138, 3.942, 21.337], [2.418, 3.943, 21.524], [10.441, 9.187, 23.288], [7.973, 4.566, 12.786], [6.483, 7.417, 17.682], [6.903, 2.155, 15.74], [1.016, 9.171, 19.643], [5.18, 0.955, 15.869], [1.152, 5.755, 19.616], [7.667, 7.445, 21.536], [7.688, 2.107, 17.839], [7.65, 5.732, 17.767], [3.405, 10.297, 16.119], [8.94, 9.139, 19.308], [5.835, 9.19, 19.688], [9.238, 3.669, 17.299], [9.935, 6.601, 14.071], [2.441, 1.974, 18.026], [6.611, 3.943, 17.806], [0.301, 3.806, 15.812], [3.94, 1.481, 14.24], [0.298, 4.261, 12.43], [6.065, 5.707, 12.445], [7.303, 3.882, 14.767], [7.729, 9.178, 16.977], [3.7, 0.71, 11.655], [1.44, 3.861, 17.831], [9.129, 5.624, 19.192], [5.552, 3.917, 13.723], [1.41, 0.694, 12.842], [0.972, 7.617, 17.67], [5.705, 8.239, 14.235], [7.546, 5.481, 15.783], [9.055, 7.384, 17.271], [2.178, 5.897, 17.894], [6.277, 1.998, 11.904], [6.165, 9.617, 15.642], [4.482, 2.609, 12.642]]}, "run_times": ["melt and quench of 2 cells with the learned potential PET-MAD, 64 runs (166 atoms): 2,356 to 4,833 s each on 4 vCPUs (AMD EPYC, Intel Xeon).", "r²SCAN relaxation, 128 runs (166 atoms): 92 to 1,070 s each on 16 vCPUs (AMD EPYC, Intel Xeon).", "HSE06 single point, 4 runs (166 atoms): 469 to 972 s each on 16 vCPUs (AMD EPYC, Intel Xeon)."]}